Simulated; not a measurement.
{"formula": "Sr4ZrTi3O12", "space_group": "Pmmm", "property": "effective masses", "method": {"name": "r²SCAN without spin–orbit coupling or phonons, as the bare bands' conductivity masses, averaged over each edge's carriers at 300 K", "program": "The DFT code and BoltzTraP2 26.3.1", "known_error": "In our tests against HSE06 with spin–orbit coupling, r²SCAN's mean masses were 8% off for the electrons of 12 semiconductors and 13% off for the holes of nine, which were mostly too light."}, "notes": ["A carrier's mass is the harmonic mean over directions.", "The distance to the next band is the least at one k-point, among the states within 0.1 eV of the edge.", "The calculated cell is nearly 4 copies of a smaller one. That folds the bands, so the next band can be the same one, brought from another wavevector.", "The remaining notes are on the crystal's structure and ground state.", "The gap in r²SCAN is typically 20 to 30% too narrow, by our tests."], "values": {"electron_mass_mₑ": 0.85, "electron_masses_by_direction_mₑ": {"along a": 0.69, "along b": 0.92, "along c": 1.0}, "electron_density_of_states_mass_mₑ": 2.2, "effective_density_of_conduction_states_at_300_K_per_cm3": 8.4e+19, "distance_to_the_next_conduction_band_eV": 0.0, "hole_mass_mₑ": 2.3, "hole_masses_by_direction_mₑ": {"along a": 1.6, "along b": 2.6, "along c": 3.4}, "hole_density_of_states_mass_mₑ": 3.8, "effective_density_of_valence_states_at_300_K_per_cm3": 1.8e+20, "distance_to_the_next_valence_band_eV": 0.0}, "structure": {"cell": {"a": 3.988, "b": 5.601, "c": 11.208}, "sites": [["Sr", "1a", 0, 0, 0], ["Sr", "1c", 0, 0, 0.5], ["Sr", "2r", 0, 0.5, 0.2606], ["Zr", "1f", 0.5, 0.5, 0], ["Ti", "1h", 0.5, 0.5, 0.5], ["Ti", "2s", 0.5, 0, 0.2549], ["O", "1e", 0, 0.5, 0], ["O", "1g", 0, 0.5, 0.5], ["O", "2q", 0, 0, 0.2584], ["O", "4v", 0.5, 0.2395, 0.1314], ["O", "4v", 0.5, 0.2527, 0.3773]], "relaxed_in": "r²SCAN", "starting_structure": "a calculated one from the Materials Project"}, "ground_state": {"method": "r²SCAN", "program": "dft", "energy_above_hull_meV_per_atom": 26, "magnetic_order": "none"}, "run_times": {"this_property": ["r²SCAN single point with band energies, 6 runs (20 atoms, 32 k-points): from 9 s (bands at 50 k-points) to 28 s (bands at 320 k-points) on 16 vCPUs (AMD EPYC), summing to 2.1 min.", "BoltzTraP2, band interpolation and Boltzmann transport (20 atoms, 9 bands, 643 irreducible k-points): 21 s on 4 vCPUs (AMD EPYC).", "Together these used 35 vCPU-minutes."]}}